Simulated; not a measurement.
{"formula": "C2H2KN5O2", "space_group": "P2_1/c", "property": "Bader charges", "method": {"name": "r²SCAN+rVV10, with Bader's analysis of the density", "program": "our DFT code", "known_error": "In our tests on over 100 crystals, our DFT code's and VASP's mean charges of an element differed by 0.01 e in the median, and by about 0.3 e at most, in perchlorates, where our DFT code's match a calculation with all the electrons."}, "notes": ["Sites are numbered by element in the order of the structure's list, and are given only where an element's atoms differ by 0.05 e or more.", "A Bader charge is not an oxidation state: in a salt it's usually smaller, and in an alloy it also counts how the atoms share the space.", "Our own script averages the atoms' charges, and gives any maximum of the density on a bond between two like atoms of a non-metal or metalloid to those atoms.", "The remaining notes are on the crystal's structure and ground state.", "The gap in r²SCAN+rVV10 is typically 20 to 30% too narrow, by our tests."], "values": {"mean_charges_e": {"K": 0.88, "C": 1.04, "O": -0.58, "N": -0.43, "H": 0.18}, "charges_of_unlike_sites_e": {"O1": -0.56, "O2": -0.61, "N1": 0.6, "N2": -0.78, "N3": -0.17, "N4": -0.98, "N5": -0.81}, "mean_basin_volumes_Å3": {"K": 20.0, "C": 8.5, "O": 16.2, "N": 12.4, "H": 4.8}}, "structure": {"cell": {"a": 7.431, "b": 4.899, "c": 16.551, "beta": 108.48}, "sites": [["K", "4e", 0.2436, 0.0874, 0.2487], ["C", "4e", 0.2247, 0.0479, 0.5439], ["C", "4e", 0.394, 0.6808, 0.5777], ["O", "4e", 0.0504, 0.5291, 0.4153], ["O", "4e", 0.1578, 0.5961, 0.3084], ["N", "4e", 0.164, 0.6407, 0.3844], ["N", "4e", 0.2704, 0.0183, 0.6267], ["N", "4e", 0.2996, 0.6864, 0.9266], ["N", "4e", 0.2991, 0.6602, 0.0104], ["N", "4e", 0.3782, 0.7163, 0.1482], ["H", "4e", 0.1418, 0.2114, 0.5062], ["H", "4e", 0.4697, 0.4966, 0.5724]], "relaxed_in": "r²SCAN+rVV10", "starting_structure": "a measured one from the Crystallography Open Database"}, "ground_state": {"method": "r²SCAN+rVV10", "program": "our DFT code", "energy_above_hull_meV_per_atom": 560, "magnetic_order": "none"}, "notes_on_the_results": {"notes": ["The remaining notes are on the crystal's structure and ground state.", "Its volume ends 6% smaller and its cell's a ends 7% shorter than in the measured structure from which it began."]}, "run_times": {"this_property": ["Our DFT code, r²SCAN+rVV10 single point with Bader charges (48 atoms, 70 k-points): 37 s on 16 vCPUs (AMD EPYC)."]}}